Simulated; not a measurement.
{"formula": "C12H10Cl2N2S2", "space_group": "P2_1/c", "property": "electric field gradients and quadrupole couplings", "method": {"name": "r²SCAN+rVV10", "program": "dft", "known_error": "In our tests on 74 crystals, 83 quadrupole couplings of various elements lay typically 10% from the measured ones, and within 25% four times in five, though small ones can be far off."}, "notes": ["The gradients are for atoms at rest. Vzz is the tensor's principal value of largest size. A coupling is the size of eQVzz/h, for the isotope's tabulated quadrupole moment Q (Stone, IAEA, INDC(NDS)-0833, 2021). A site's number counts its element's sites in the structure's order.", "Our tests had no ²H, and no ¹⁴N in a molecule. Where water or a CH₃, NH₃ or NH₄ group turns, a measured coupling is an average, and can be far smaller.", "The remaining notes are on the crystal's structure and ground state.", "In a crystal of molecules, the gap in r²SCAN+rVV10 was typically 35 to 45% narrower than by G₀W₀ in our tests."], "values": {"sites": {"C1": {"Vzz_1e21_V_per_m2": 2.05, "asymmetry": 0.52}, "C2": {"Vzz_1e21_V_per_m2": 2.99, "asymmetry": 0.1}, "C3": {"Vzz_1e21_V_per_m2": -2.3, "asymmetry": 0.57}, "C4": {"Vzz_1e21_V_per_m2": 2.45, "asymmetry": 0.11}, "C5": {"Vzz_1e21_V_per_m2": 2.83, "asymmetry": 0.33}, "C6": {"Vzz_1e21_V_per_m2": 1.79, "asymmetry": 0.41}, "H1": {"Vzz_1e21_V_per_m2": 2.62, "asymmetry": 0.06, "isotope": "2H", "quadrupole_coupling_size_MHz": 0.181, "highest_NQR_line_MHz": 0.138}, "H2": {"Vzz_1e21_V_per_m2": 2.65, "asymmetry": 0.04, "isotope": "2H", "quadrupole_coupling_size_MHz": 0.183, "highest_NQR_line_MHz": 0.139}, "H3": {"Vzz_1e21_V_per_m2": 2.57, "asymmetry": 0.07, "isotope": "2H", "quadrupole_coupling_size_MHz": 0.177, "highest_NQR_line_MHz": 0.136}, "H4": {"Vzz_1e21_V_per_m2": 2.87, "asymmetry": 0.06, "isotope": "2H", "quadrupole_coupling_size_MHz": 0.199, "highest_NQR_line_MHz": 0.152}, "H5": {"Vzz_1e21_V_per_m2": 2.94, "asymmetry": 0.06, "isotope": "2H", "quadrupole_coupling_size_MHz": 0.203, "highest_NQR_line_MHz": 0.156}, "N": {"Vzz_1e21_V_per_m2": -8.61, "asymmetry": 0.21, "isotope": "14N", "quadrupole_coupling_size_MHz": 4.25, "highest_NQR_line_MHz": 3.41}, "S": {"Vzz_1e21_V_per_m2": 17.1, "asymmetry": 0.65, "isotope": "33S", "quadrupole_coupling_size_MHz": 28.6, "highest_NQR_line_MHz": 15.3}, "Cl": {"Vzz_1e21_V_per_m2": 36.5, "asymmetry": 0.08, "Vzz_axis": "towards a neighbouring C", "isotope": "35Cl", "quadrupole_coupling_size_MHz": 72.1, "highest_NQR_line_MHz": 36.1}}}, "structure": {"cell": {"a": 14.436, "b": 4.704, "c": 10.497, "beta": 108.66}, "sites": [["C", "4e", 0.0015, 0.0824, 0.4379], ["C", "4e", 0.1355, 0.7362, 0.2345], ["C", "4e", 0.2222, 0.596, 0.792], ["C", "4e", 0.2843, 0.5935, 0.9224], ["C", "4e", 0.3602, 0.2319, 0.3262], ["C", "4e", 0.364, 0.0945, 0.4427], ["H", "4e", 0.0088, 0.5681, 0.8614], ["H", "4e", 0.0661, 0.2206, 0.4678], ["H", "4e", 0.1173, 0.5874, 0.304], ["H", "4e", 0.2726, 0.7249, 1.0006], ["H", "4e", 0.4216, 0.1267, 0.5369], ["N", "4e", 0.084, 0.74, 0.6112], ["S", "4e", 0.261, 0.1359, 0.1915], ["Cl", "4e", 0.4408, 0.0204, 0.8057]], "relaxed_in": "r²SCAN+rVV10", "starting_structure": "a measured one from the Crystallography Open Database"}, "ground_state": {"method": "r²SCAN+rVV10", "program": "dft", "energy_above_hull_meV_per_atom": 361, "magnetic_order": "none"}, "notes_on_the_results": {"notes": ["Among the atoms of Cl, Vzz lies along 2 different directions.", "By Löwdin's projections, Cl's p orbital along the axis of Vzz holds 1.25 electrons, and the two across it 1.92 each on average. These counts move charge from anions to cations, so they compare only between sites with like neighbours, and to about 0.03 electron. In our tests such counts followed large changes of a gradient, but not always those of about 10%."]}, "run_times": {"this_property": ["r²SCAN+rVV10 single point with electric field gradients (56 atoms, 60 k-points): 16 s on 16 vCPUs (Intel Xeon).", "r²SCAN+rVV10 single point (56 atoms, 60 k-points): 25 s on 16 vCPUs (Intel Xeon).", "Together these used 11 vCPU-minutes."]}}